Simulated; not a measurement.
{"formula": "PuPd2PH", "space_group": "Cmcm", "property": "band gap", "method": {"name": "HSE06, without phonons or spin–orbit coupling", "program": "dft", "known_error": "In our tests HSE06 closed several narrow gaps, of up to 0.3 eV, and an optical one of 0.75 eV. A zero can also be false where the real crystal has a lower symmetry."}, "notes": ["The run keeps the crystal's symmetry, so it could miss a gap that needs orbitals or charges to order.", "The remaining notes are on the crystal's structure and ground state.", "A partly filled 5f shell has several states in r²SCAN, and a calculation can end in one that is up to 0.1 eV per atom above the lowest, with another gap and another ranking of the magnetic orders. In our tests, r²SCAN's volumes for metals with moments on plutonium ran from 6% too small to 10% too large.", "The ground state's moments on plutonium are the spins alone, without the orbital moments that spin–orbit coupling brings. The real moments on plutonium, and their order, may be quite different, and in many such metals they vanish.", "DFT can miss strong correlation in the 5f bands of plutonium, so the real states at the Fermi level may be quite different.", "r²SCAN can give a metal moments that are too large, or that the real one lacks, and can choose the wrong order."], "values": {"band_gap_eV": 0.0}, "structure": {"cell": {"a": 3.937, "b": 10.442, "c": 7.332}, "sites": [["Pu", "4c", 0, 0.4498, 0.25], ["Pd", "8f", 0, 0.1641, 0.062], ["P", "4c", 0, 0.7336, 0.25], ["H", "4a", 0, 0, 0]], "relaxed_in": "r²SCAN", "starting_structure": "a calculated one from the Alexandria database"}, "ground_state": {"method": "r²SCAN", "program": "dft", "energy_above_hull_meV_per_atom": 42, "band_gap_eV": 0.0, "band_gap_with_spin_orbit_eV": 0.0, "magnetic_order": "antiferromagnetic"}, "run_times": {"this_property": ["HSE06 single point with band energies (20 atoms, 72 k-points, bands at 11 k-points, spin-polarised): 54 min on 16 vCPUs (Intel Xeon).", "HSE06 single point with band energies (20 atoms, 72 k-points, bands at 11 k-points, spin-polarised): 14 min on 32 vCPUs (Intel Xeon).", "PBEsol+U single point, 3 runs (20 atoms, 8 k-points, spin-polarised): 13 s to 2.1 min each on 4 vCPUs (Intel Xeon), summing to 2.5 min.", "PBEsol+U search for the lowest filling of the orbitals (20 atoms, 8 k-points, spin-polarised, light settings): 2.2 min on 4 vCPUs (Intel Xeon).", "HSE06 single point with band energies, with its SCF unconverged, 4 runs (20 atoms, 72 k-points, bands at 11 k-points, spin-polarised): 4.6 to 9.9 min each on 32 vCPUs (Intel Xeon), summing to 28 min.", "Together these used 37 vCPU-hours."]}}